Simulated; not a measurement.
{"formula": "YMgCu2", "space_group": "Fm-3m", "property": "orbital make-up of the electronic states", "method": {"name": "r²SCAN, with Löwdin's projections of the states", "program": "our DFT code", "known_error": "In our tests on 61 crystals, our DFT code and VASP agreed within 0.05 eV on a centre and 1 point on a share nine times in ten, but another choice of orbitals often changes a share by 10 to 60% of itself, and typically moves a centre by 0.1 eV, or by 0.3 for an early metal's d and 0.7 for a metal's p."}, "notes": ["Our DFT code projects the states on free atoms' orbitals, made orthogonal by Löwdin's method, and our own script averages over energy, so counts and shares are approximate.", "A shell's centre is the mean energy of the middle 80% of its filled states, over all its element's atoms, and its marks are the means around their 10% and 90% points. Its count includes its share of the bonds, so a formally empty shell has one too.", "Energies are from the Fermi level, and states are counted down to −12 eV, or −17 for Y 4d. A shell may have gaps between its marks, so its centre is a mean and needn't be a level. Weight in a distant band can pull a mark far out, and the centre too.", "Densities of states are of both spins, and are converged to about 5%, except beside narrow peaks and in dips. Those at the Fermi level are averaged over about 0.1 eV, so beside a steep edge they take in its tail.", "The d shell of Y is wide enough to take in part of the neighbours' states, so its weight in the filled states and at the Fermi level can be too high."], "caution": "Some of these results are doubtful; see the notes after them.", "values": {"filled_shells": {"Y 4d": {"electrons_per_atom": 2.7, "centre_eV": -1.98, "lower_mark_eV": -4.1, "upper_mark_eV": -0.2}, "Cu 3d": {"electrons_per_atom": 9.7, "centre_eV": -3.03, "lower_mark_eV": -3.6, "upper_mark_eV": -2.5}}, "states_at_the_fermi_level_per_eV_per_atom": 0.71, "mean_states_per_eV_per_atom_in_ranges_from_the_fermi_level": {"−1.5 to 0 eV": 0.46, "−0.3 to 0 eV": 0.69, "0 to 0.3 eV": 0.69, "0 to 1.5 eV": 0.38}, "shares_at_the_fermi_level_percent": {"Y 4d": 52, "Cu 3d": 8, "the rest": 40}, "states_at_the_fermi_level_per_eV_per_atom_of_its_element": {"Y 4d": 1.47, "Cu 3d": 0.11}}, "structure": {"cell": {"a": 6.618}, "sites": [["Y", "4a", 0, 0, 0], ["Mg", "4b", 0.5, 0.5, 0.5], ["Cu", "8c", 0.25, 0.25, 0.25]], "relaxed_in": "r²SCAN", "starting_structure": "a calculated one from the Alexandria database"}, "ground_state": {"method": "r²SCAN", "program": "our DFT code", "energy_above_hull_meV_per_atom": 41, "magnetic_order": "none"}, "notes_on_the_results": {"notes": ["Within 1.5 eV of the Fermi level the density of states, per eV and atom and averaged over about 0.1 eV, is highest (0.72) at +0.15 eV. It stays above half of that from −0.83 to +0.47 eV. Within 1.5 eV of the Fermi level it is lowest (0.23) at +0.85 eV.", "The rest of the states lies in shells that aren't named, such as most elements' outer s, or in no orbital, as between the atoms. At the Fermi level it is so large that the named shells are a poor description. Most metals' empty p shells aren't projected on, so their neighbours' counts and shares take in part of that weight.", "The remaining notes are on the crystal's structure and ground state.", "Another structure of this formula, one built by analogy with a form of CeMgCu₂, in space group P6_3/mmc, lies 21 meV per atom below the crystal."]}, "run_times": {"this_property": ["Our DFT code, r²SCAN single point with density of states (4 atoms, 9×9×9 k-mesh, 17×17×17 k-mesh for the density of states): 12 s on 4 vCPUs (AMD EPYC)."]}}